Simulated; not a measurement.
{"formula": "Ca2NiTe4O10Cl2", "space_group": "P-1", "property": "refractive index and optical absorption", "method": {"name": "r²SCAN+U by independent particles, moved to HSE06's gap, without excitons, local fields, phonons or spin–orbit coupling", "program": "dft", "known_error": "We have no test on magnets, and in our tests on 54 other crystals with direct gaps over 1.2 eV, it missed the refractive index measured below the gap by 3% on average."}, "notes": ["In a magnet one shift for all transitions is crude, and those within an ion's own shell, which colour many such crystals, are missing. If p, d or f levels of Te form a band edge, spin–orbit coupling mixes them, which can brighten a weak or forbidden transition, though not one that parity forbids, and can shrink the spread between polarisations.", "The onsets share the error of HSE06's gap. In our tests on 44 magnetic insulators of 3d metals, HSE06 missed the measured gap, mostly an edge of absorption, by 0.7 eV on average, and was usually too wide.", "Coordinates of k are in the reciprocal axes of the conventional cell.", "The remaining notes are on the crystal's structure and ground state.", "In our tests on oxides of divalent Mn or Ni, the gap in r²SCAN with a U was mostly too narrow, by up to 1.8 eV.", "r²SCAN+U can choose the wrong magnetic order, or give one to a crystal that really has none."], "caution": "The crystal's structure or ground state is in some doubt; see the notes after the results.", "values": {"refractive_index_at_long_wavelengths": 1.98, "electronic_permittivity": 3.91, "refractive_index_at_589_nm": 2.03, "refractive_index_at_589_nm_by_polarisation": {"at 44° from c": 1.93, "at 44° from a": 2.06, "at 39° from b": 2.1}, "birefringence_at_long_wavelengths": 0.153, "birefringence_at_589_nm": 0.171, "abbe_number": 27, "onset_of_direct_absorption_at_1_per_μm_eV": 4.58, "onset_above_band_gap_eV": 0.17, "onset_of_direct_absorption_at_10_per_μm_eV": 5.1, "direct_absorption_at_589_nm_per_μm": 0, "efficiency_of_an_ideal_solar_cell_0.5_μm_thick_by_direct_absorption_percent": 0.0}, "structure": {"cell": {"a": 5.497, "b": 7.191, "c": 8.737, "alpha": 70.41, "beta": 79.45, "gamma": 77.47}, "sites": [["Ca", "2i", 0.1688, 0.0995, 0.6052], ["Ni", "1a", 0, 0, 0], ["Te", "2i", 0.3903, 0.1811, 0.1095], ["Te", "2i", 0.3895, 0.5856, 0.6484], ["Cl", "2i", 0.1125, 0.6372, 0.1437], ["O", "2i", 0.1117, 0.0556, 0.1849], ["O", "2i", 0.1669, 0.7972, 0.5394], ["O", "2i", 0.3321, 0.3991, 0.5246], ["O", "2i", 0.3501, 0.0438, 0.8728], ["O", "2i", 0.4503, 0.1797, 0.3236]], "relaxed_in": "r²SCAN+U (U = 2.4 eV on Ni)", "starting_structure": "a calculated one from the Open Quantum Materials Database"}, "ground_state": {"method": "r²SCAN+U", "program": "dft", "energy_above_hull_meV_per_atom": 0, "magnetic_order": "ferromagnetic", "kind_of_order_is_decided_in_this_method": false}, "notes_on_the_results": {"notes": ["Every transition is moved up by 0.79 eV, which makes the least direct gap 4.54 eV, as in HSE06. The band gap in HSE06 is 4.40 eV, and without a phonon or the flip of a spin nothing is absorbed between the two.", "The transition across r²SCAN+U's least direct gap, at a point near k = (0.46, 0.56, 0.51), is weak: its Kane energy 2|p|²/m is 0.03 eV, as a mean over polarisations. The first transition at that point whose mean Kane energy is 1 eV or more lies 0.57 eV higher.", "Some polarisation reaches 1 per μm at 4.55 eV, and at 4.84 eV all of them do, a spread of 0.29 eV. The first polarisation lies nearly perpendicular to the bc plane and the last at 36° from c, 82° apart.", "Up to 12 eV, the mean ε₂, smoothed, has peaks of 5.4 at 6.8 eV and 3.4 at 11.1 eV.", "The remaining notes are on the crystal's structure and ground state.", "The magnetic order is undecided, since the lowest states are too close to rank with confidence.", "The gap depends on the order: in r²SCAN+U and on the same k-points, another state, with opposed spins and no net moment, has a gap that is 0.14 eV wider."]}, "run_times": {"this_property": ["HSE06 single point with band energies (19 atoms, 18 k-points, bands at 8 k-points, spin-polarised): 66 s on 16 vCPUs (AMD EPYC).", "r²SCAN+U single point with independent-particle optics, 2 runs (19 atoms, 120 k-points, spin-polarised): 74 s (1 k-point for the optics, 51 empty bands) and 12 min (80 empty bands) on 16 vCPUs (AMD EPYC).", "Together these used 3.8 vCPU-hours."]}}